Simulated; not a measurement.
{"formula": "CdS", "space_group": "P6_3mc", "property": "the elastic constants, and the bulk, shear and Young's moduli, in a hybrid", "method": {"name": "small strains in a hybrid, starting from the crystal as relaxed in B3LYP", "program": "dft", "run_in": "B3LYP", "as_run": ["The DFT code strained the relaxed crystal in B3LYP. Its stresses are corrected for a coarse k-mesh by runs of r²SCAN."], "in_general": "The crystal is strained slightly along each independent direction, in the hybrid that relaxed it and its own magnetic order. Each cell's atoms are relaxed on a coarse k-mesh, and r²SCAN's change of stress on a fine one corrects for that, except in a magnetic or correlated insulator, or where a strain nearly closes r²SCAN's gap. The moduli are Hill's means at 0 K. The DFT code relaxes the crystal and each strained cell's atoms, and gives the stresses. Our own scripts combine them and fit the constants."}, "notes": ["The DFT code strained the relaxed crystal in B3LYP. Its stresses are corrected for a coarse k-mesh by runs of r²SCAN."], "structure": {"cell": {"a": 4.227, "c": 6.885}, "sites": [["Cd", "2b", "1/3", "2/3", 0], ["S", "2b", "1/3", "2/3", 0.3763]], "relaxed_in": "B3LYP", "starting_structure": "a measured one from the Crystallography Open Database"}, "values": {"bulk_modulus_in_GPa": 53, "shear_modulus_in_GPa": 19, "Young's_modulus_in_GPa": 52}, "notes_on_the_results": {"notes": ["Elastic constants in GPa (atoms relaxed under strains of about 1%, x along a and y in the plane of a and b): C₁₁ = 80.7, C₁₂ = 43.3, C₁₃ = 35.6, C₃₃ = 90.0, C₄₄ = 16.8.", "A polycrystal, by Hill's mean: bulk modulus 53.4 GPa, shear modulus 19.3 GPa, Young's modulus 51.6 GPa, Poisson's ratio 0.34.", "Held at the hybrid's lattice and not its own, and with its atoms relaxed, r²SCAN gives a bulk modulus of 48.5 GPa and a shear modulus of 18.4 GPa."]}, "run_times": {"this_calculation": ["r²SCAN relaxation in a fixed cell for the elastic constants, 5 runs (4 atoms, 245 k-points, 3 steps): 7 to 21 s each on 4 vCPUs (AMD EPYC), summing to 65 s.", "B3LYP relaxation in a fixed cell for the elastic constants, 4 runs (4 atoms, 75 k-points): from 7 s (1 step) to 50 s (2 steps) on 16 vCPUs (AMD EPYC), summing to 90 s.", "r²SCAN single point for the elastic constants, 8 runs (4 atoms): from 2 s (75 k-points) to 6 s (245 k-points) on 4 vCPUs (AMD EPYC), summing to 25 s.", "Together these used 30 vCPU-minutes."]}}